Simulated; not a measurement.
{"formula": "Sc2Pt3In2", "space_group": "C2/m", "property": "relaxed structure and formation energy", "method": {"name": "r²SCAN", "program": "our DFT code", "known_error": "On alloys and other crystals with few anions or none in our tests, it missed measured formation enthalpies by 0.05 eV per atom and volumes by 1.5% on average. Its competing phases and elements may have used any of our builds. Put on one zero, their energies agreed within 0.13 meV per atom in nine of ten, but about one magnetic run in fifty ended in another state."}, "notes": ["The values with spin–orbit coupling rest on a further run, with no atom moved. All the others leave it out. In our tests on six compounds, our DFT code and VASP differed by 0.01 eV per atom on average in the coupling's effect on the formation energy.", "The hull is built from a list of measured and predicted phases of these elements, in the same method. Most of those were relaxed by a learned potential and then loosely by DFT, which in a few left the potential's cell as it was.", "In our tests the cohesive energies of 22 transition metals missed by 0.4 eV per atom on average, and a compound carries its elements' errors in proportion.", "The states at the Fermi level are averaged over about 0.1 eV.", "A label such as Pt1 counts that element's sites, in the structure's order.", "The formation energy is relative to hcp Sc (ferromagnetic in r²SCAN, unlike the real metal; the moments lower that metal by about 40 meV per Sc atom), fcc Pt and tetragonal In.", "Our list of phases has no other structure of this formula, so none was compared."], "structure": {"cell": {"a": 7.854, "b": 4.592, "c": 8.011, "beta": 107.18}, "sites": [["Sc", "4i", 0.1295, 0, 0.375], ["Pt", "2a", 0, 0, 0], ["Pt", "4i", 0.2318, 0, 0.7279], ["In", "4i", 0.3845, 0, 0.1381]], "relaxed_in": "r²SCAN", "before_relaxation": {"source": "a calculated one from the Alexandria database", "space_group": "C2/m", "cell": {"a": 7.937, "b": 4.622, "c": 8.075, "beta": 108.08}, "sites": [["Sc", "4i", 0.1275, 0, 0.3746], ["Pt", "2a", 0, 0, 0], ["Pt", "4i", 0.2359, 0, 0.7253], ["In", "4i", 0.3831, 0, 0.1403]]}}, "values": {"formation_energy_eV_per_atom": -0.929, "energy_above_hull_meV_per_atom": 95, "cohesive_energy_eV_per_atom": 5.2, "band_gap_eV": 0.0, "states_at_fermi_level_per_eV_per_atom": 0.48, "unenhanced_sommerfeld_coefficient_mJ_per_K2_per_mol_of_atoms": 1.13, "density_g_per_cm3": 10.89, "volume_Å3_per_atom": 19.72, "magnetic_order": "none", "formation_energy_with_spin_orbit_eV_per_atom": -0.899, "band_gap_with_spin_orbit_eV": 0.0, "states_at_fermi_level_with_spin_orbit_per_eV_per_atom": 0.5, "dimensions_of_bonding": 3, "is_polar": false, "nearest_neighbours_Å": {"Sc–Pt": 2.7, "Pt–In": 2.8}, "neighbours": {"Sc": "5 Pt at 2.70 to 2.87 Å, 3 In (1 at 3.14 and 2 at 3.23 Å) and 3 Sc (1 at 3.25 and 2 at 3.26 Å)", "Pt1": "6 In (4 at 2.81 and 2 at 2.89 Å), 2 Sc at 2.87 Å and 2 Pt at 3.23 Å", "Pt2": "4 Sc (1 at 2.70, 1 at 2.71 and 2 at 2.77 Å), 4 In (2 at 2.80, 1 at 2.89 and 1 at 3.15 Å) and 1 Pt at 3.23 Å", "In": "7 Pt at 2.80 to 3.15 Å, 3 Sc (1 at 3.14 and 2 at 3.23 Å) and 1 In at 3.25 Å"}, "lowest_mixture_of_other_formulas": [{"formula": "ScPt2In", "space_group": "Pmma", "share_of_atoms": 0.571, "formation_energy_eV_per_atom": -1.022, "structure_is_from": "our own calculations"}, {"formula": "ScPtIn", "space_group": "P-62m", "share_of_atoms": 0.429, "formation_energy_eV_per_atom": -1.027, "structure_is_from": "the Materials Project"}], "energy_above_that_mixture_meV_per_atom": 95}, "notes_on_the_results": {"notes": ["DFT reaches this structure both by itself and after a learned potential has taken the relaxation's first steps. No distortion of lower symmetry was looked for, except any that an order of spins or orbitals brings, so the crystal may be unstable against one.", "No lower state came from starting with parallel spins."]}, "run_times": {"relaxation_and_ground_state": ["The learned potential PET-MAD, first guess at the structure, which DFT may not use (7 atoms): 13 s on 4 vCPUs (Intel Xeon).", "Our DFT code, r²SCAN single point, 5 runs (7 atoms): from 9 s (64 k-points, spin-polarised) to 18 s (256 k-points, spin-polarised, light settings) on 4 vCPUs, summing to 65 s.", "Our DFT code, r²SCAN single point (7 atoms, 720 k-points): 11 s on 16 vCPUs (AMD EPYC).", "Our DFT code, r²SCAN relaxation (7 atoms, 256 k-points, 8 steps): 9 s on 16 vCPUs (AMD EPYC).", "Our DFT code, r²SCAN relaxation (7 atoms, 108 k-points, 4 steps): 12 s on 4 vCPUs (AMD EPYC).", "Our DFT code, r²SCAN single point with band energies (7 atoms, 375 k-points, bands at 458 k-points): 19 s on 16 vCPUs (Intel Xeon).", "Our DFT code, r²SCAN single point with density of states (7 atoms, 147 k-points, 1,176-point k-mesh for the density of states): 9 s on 16 vCPUs (AMD EPYC).", "Our DFT code, r²SCAN+SOC single point with density of states (7 atoms, 147 k-points, 1,176-point k-mesh for the density of states): 31 s on 16 vCPUs (AMD EPYC).", "Together these used 27 vCPU-minutes."]}}